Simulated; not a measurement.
{"title": "The resistivity that dilute Zr adds to Rh", "method": "Plane-wave PAW DFT in our DFT code, at 570 eV with a Fermi–Dirac smearing of 0.1 eV. In a small cell of 64 sites, r²SCAN relaxed each defect from one or more shaken starts with no symmetry, and the lowest end was searched for lower electronic and magnetic states in each functional but LAK, which is run without spin, and only where r²SCAN finds no moment. A moment that gains under 0.01 eV is dropped. That form, and up to two within 0.2 eV of it, were then relaxed with their symmetry held in a large cell of 216 sites at the crystal's own lattice, which chose between them. The resistivity is that of a lone defect in the infinite metal, to all orders in the large cell's self-consistent potential (on 4×4×4 k-points), and is averaged over its equivalent sites and orientations. One at.% is one defect for each 100 of the crystal's atoms. PBEsol, RPBE and LAK take the same structure, scaled to their own volume of the crystal. It's the cold, dilute limit, with no phonons, clusters or Kondo effect, and with no spin–orbit coupling unless that is named.", "our tests": "In our r²SCAN tests on about ten symmetric defects in six good metals, a denser mesh or a smearing of 0.04 eV changed the resistivity by at most 2%, and a cell of half the size by at most 4% (or 5% for one very weak scatterer). On 28 impurities' places, about twice as many fresh starts of the same kinds found nothing lower by more than about 0.01 eV, but other kinds of start often did. The functionals' spread is no bound on the error. Where H, B, C, N, O, F, P, S, Cl or Ar stands for a host atom, it was also searched from farther off that site. That found a lower form or pair at about one site in five, as their records say. Other guests had that search only in a few roomy hosts. About 600 of the searched sites also had a wider search in VASP, which led to a still lower form or pair at about 4% of them, so some of the rest probably have one too.", "lab check": "This method passed its lab check on elemental metals. The main method differed from the measured residual resistivities of 67 solutes and vacancies, in 12 elemental metals, by 30% on average, where our limit for passing is 35%. The 6 vacancies were off by a factor of 1.6 on average (5 too high), and the 12 solutes in cobalt by a factor of 1.6 on average (11 too low). The worst was a magnetic solute, too low by a factor of 4.9 in r²SCAN, but within a quarter in three other functionals. The main method differed from 6 less certain values, among them Ru's only two, by a factor of 2.3 on average. We found no measurement for Rh, Ir or a compound.", "host": {"formula": "Rh", "structure": "fcc", "space group": "Fm-3m (225)", "a, b and c in r²SCAN, Å": [3.802, 3.802, 3.802]}, "defects": [{"defect": "Zr on the Rh site", "the added resistivity in the dilute limit, in µΩ·cm per at.%, as a mean over directions": {"r²SCAN": 2.69, "PBEsol": 2.65, "RPBE": 2.69, "LAK": 2.81}, "the methods' range, as % of their mean": 6, "that resistivity from the small cell, in r²SCAN": {"relaxed": 2.59, "with the host's atoms left on their sites": 2.57}, "the relaxed defect, in r²SCAN": {"nearest atoms' distances from it, Å (and those of their sites in the perfect crystal)": ["12 Rh at 2.72 (2.69)"], "largest move of a host atom, Å": 0.04, "swelling of the crystal at a fixed number of sites, Å³, from the stress": 6.6, "Bader charge, e": 1.73}, "search": {"starts": 1}, "doubts": ["Some of these results are doubtful; see the notes after them."], "notes_on_the_results": {"doubts": ["Its r²SCAN energy of formation is about 0.3 eV lower than in the small cell, and so may not have converged."]}}], "series": ["The resistivity of Zr in place of an atom in conductors for wiring", "The resistivity of foreign atoms on the Rh site of Rh"], "structures, in r²SCAN": {"crystal": {"primitive vectors, Å": [[0.0, 1.9011, 1.9011], [1.9011, 0.0, 1.9011], [1.9011, 1.9011, 0.0]], "atoms, Å": ["Rh 0 0 0"], "supercell, in primitive vectors": [[6, 0, 0], [0, 6, 0], [0, 0, 6]]}, "Zr on the Rh site": {"place in the crystal, Å": [0.0, 0.0, 0.0], "nearest atoms, from there": ["Zr 0 0 0", "Rh 1.925 1.925 0", "Rh -1.925 -1.925 0", "Rh 1.925 0 1.925", "Rh 0 -1.925 1.925", "Rh -1.925 0 -1.925", "Rh 0 1.925 -1.925", "Rh 0 1.925 1.925", "Rh -1.925 0 1.925", "Rh -1.925 1.925 0", "Rh 0 -1.925 -1.925", "Rh 1.925 0 -1.925", "Rh 1.925 -1.925 0", "Rh 0 0 3.793", "Rh 0 3.793 0", "Rh -3.793 0 0", "Rh 3.793 0 0", "Rh 0 -3.793 0", "Rh 0 0 -3.793"]}}, "run_times": ["r²SCAN relaxation of the perfect crystal in our DFT code (1 atoms): 4 s on 8 vCPUs (AMD EPYC).", "r²SCAN relaxations from several starts, without symmetry, in our DFT code (64 atoms): 1,234 s on 16 vCPUs (AMD EPYC).", "r²SCAN search for lower electronic states in our DFT code (64 atoms): 896 s on 16 vCPUs (AMD EPYC).", "PBEsol stresses of the perfect crystal, for its volume, in our DFT code (1 atoms): 6 s on 8 vCPUs (AMD EPYC).", "PBEsol search for lower electronic states in our DFT code (64 atoms): 132 s on 16 vCPUs (AMD EPYC).", "RPBE stresses of the perfect crystal, for its volume, in our DFT code (1 atoms): 6 s on 8 vCPUs (AMD EPYC).", "RPBE search for lower electronic states in our DFT code (64 atoms): 187 s on 16 vCPUs (AMD EPYC).", "r²SCAN relaxation in our DFT code (216 atoms): 110 s on 16 vCPUs (AMD EPYC).", "r²SCAN residual resistivity in our DFT code, 3 runs (64 to 216 atoms): 38 to 376 s each on 16 vCPUs (AMD EPYC).", "PBEsol residual resistivity in our DFT code (216 atoms): 322 s on 16 vCPUs (AMD EPYC).", "RPBE residual resistivity in our DFT code (216 atoms): 316 s on 16 vCPUs (AMD EPYC).", "LAK stresses of the perfect crystal, for its volume, in our DFT code (1 atoms): 7 s on 8 vCPUs (AMD EPYC).", "LAK residual resistivity in our DFT code (216 atoms): 336 s on 16 vCPUs (AMD EPYC).", "r²SCAN single point on the perfect supercell in our DFT code, 2 runs (64 to 216 atoms): 8 to 53 s each on 16 vCPUs (AMD EPYC).", "PBEsol single point on the perfect supercell in our DFT code (216 atoms): 42 s on 16 vCPUs (AMD EPYC).", "RPBE single point on the perfect supercell in our DFT code (216 atoms): 40 s on 16 vCPUs (AMD EPYC).", "r²SCAN stresses of the perfect crystal, for its volume, in our DFT code (1 atoms): 9 s on 8 vCPUs (AMD EPYC)."]}